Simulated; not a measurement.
{"formula": "Rh2Zn5", "space_group": "R-3m", "property": "plasma frequency and Fermi velocity", "method": {"name": "r²SCAN", "program": "The DFT code and BoltzTraP2 26.3.1", "known_error": "In our tests on 28 metals, its plasma frequencies missed the measured ones by 13% in the median and were mostly too high, most of all in the magnets Fe and FeSn, at 1.7 and 2.6 times the measured."}, "notes": ["BoltzTraP2 interpolated the bands from 264 irreducible k-points. The sums over the Fermi surface are at 300 K, without spin–orbit coupling. The plasma frequency is Drude's, unscreened. All electrons are taken to have one mean free path λ, which isn't calculated. Correlations that make electrons heavier are left out."], "structure": {"cell": {"a": 4.21, "c": 18.726}, "sites": [["Rh", "6c", 0, 0, 0.2783], ["Zn", "3a", 0, 0, 0], ["Zn", "6c", 0, 0, 0.1387], ["Zn", "6c", 0, 0, 0.4184]], "relaxed_in": "r²SCAN", "starting_structure": "a calculated one from the Alexandria database"}, "values": {"plasma_frequency_eV": 5.64, "rms_fermi_velocity_1e5_m_per_s": 9.04, "resistivity_times_mean_free_path_1e-16_ohm_m2": 14.1, "lowest_plasma_frequency_eV": 4.57, "highest_plasma_frequency_eV": 6.1, "resistivity_times_mean_free_path_along_best_axis_1e-16_ohm_m2": 12.3, "resistivity_times_mean_free_path_along_worst_axis_1e-16_ohm_m2": 19.9}, "ground_state": {"method": "r²SCAN", "program": "dft", "energy_above_hull_meV_per_atom": 49, "magnetic_order": "none"}, "notes_on_the_results": {"notes": ["The plasma frequency is 6.10 eV in the ab plane and 4.57 along c, with a root mean square of 5.64. On their own k-mesh, these sums have 0.20 states per eV and atom at the Fermi level.", "The resistivity times λ is 12.3 × 10⁻¹⁶ Ω m² in the ab plane and 19.9 along c, with a harmonic mean of 14.1.", "The remaining notes are on the crystal's structure and ground state.", "The crystal's relaxation began in space group C2/c with 14 atoms in the primitive cell, and ended within 0.03 Å of the higher symmetry of space group R-3m.", "The crystal lies 49 meV per atom above another structure of this formula, one built by analogy with a form of Rh₂Cd₅, in space group Pbam."]}, "run_times": {"this_property": ["r²SCAN single point with band energies, 2 runs (7 atoms, 500 k-points): 23 s (bands at 264 k-points) and 24 s (bands at 98 k-points) on 4 vCPUs (Intel Xeon).", "r²SCAN single point with band energies (7 atoms, 500 k-points, bands at 320 k-points): 8 s on 16 vCPUs (Intel Xeon).", "BoltzTraP2, band interpolation and Boltzmann transport, 2 runs (7 atoms, 4 bands): 7 s (264 irreducible k-points) and 12 s (98 irreducible k-points) on 4 vCPUs (AMD EPYC).", "Together these used 6.5 vCPU-minutes."]}}